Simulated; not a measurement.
{"formula": "ZrVCr", "space_group": "Imma", "property": "magnetic ordering temperature, exchange couplings and magnons", "method": {"name": "r²SCAN linear response, with a classical Monte Carlo", "program": "The DFT code and UppASD 6.0.2"}, "notes": ["The spins are turned slightly, with all the electrons free to relax, and the energy is mapped on E = −Σ J e·e over pairs of unit vectors, so a positive J favours parallel spins.", "The model leaves out anisotropy, which can hold a collinear order against a small gain.", "The Curie–Weiss temperature is much rougher than an ordering temperature, and can have the wrong sign where couplings compete.", "A coupling's neighbours are the number of such pairs that an atom of its first site has, on average.", "The remaining notes are on the crystal's structure and ground state.", "r²SCAN can give a metal moments that are too large, or that the real one lacks, and can choose the wrong order."], "caution": "Some of these results are doubtful; see the notes after them.", "values": {"neel_temperature_K": null, "mean_field_temperature_K": null, "curie_weiss_temperature_K": -1700, "model_keeps_the_order": false, "magnon_bandwidth_meV": null, "mean_spins_with_what_they_induce_μB": {"V": 0.55, "Cr": 1.71}, "chief_couplings": [{"pair": "Cr–Cr", "distance_Å": 2.55, "neighbours": 2, "spins": "opposed", "J_meV": -165.2}, {"pair": "Cr–Cr", "distance_Å": 4.55, "neighbours": 4, "spins": "opposed", "J_meV": -12.2}, {"pair": "Cr–Cr", "distance_Å": 5.1, "neighbours": 2, "spins": "parallel", "J_meV": -9.4}, {"pair": "Cr–Cr", "distance_Å": 5.22, "neighbours": 2, "spins": "parallel", "J_meV": -10.5}, {"pair": "Cr–Cr", "distance_Å": 5.22, "neighbours": 4, "spins": "parallel", "J_meV": 7.9}, {"pair": "Cr–Cr", "distance_Å": 5.22, "neighbours": 2, "spins": "parallel", "J_meV": -7.0}, {"pair": "V–V", "distance_Å": 2.59, "neighbours": 2, "spins": "opposed", "J_meV": -6.2}, {"pair": "V–Cr", "distance_Å": 2.61, "neighbours": 4, "spins": "half opposed", "J_meV": -35.6}, {"pair": "V–Cr", "distance_Å": 4.45, "neighbours": 4, "spins": "half opposed", "J_meV": -1.8}]}, "structure": {"cell": {"a": 5.102, "b": 5.178, "c": 7.487}, "sites": [["Zr", "4e", 0, 0.25, 0.6259], ["V", "4a", 0, 0, 0], ["Cr", "4c", 0.25, 0.25, 0.25]], "relaxed_in": "r²SCAN", "starting_structure": "a calculated one from the Alexandria database"}, "ground_state": {"method": "r²SCAN", "program": "dft", "energy_above_hull_meV_per_atom": null, "magnetic_order": "antiferromagnetic"}, "notes_on_the_results": {"notes": ["In this calculation it is a metal.", "All of one atom's couplings add up to: V +12.8, Cr +380 meV. In such a sum each counts as positive where it favours this order. The model fades them out between 12 and 24 Å, and each sum is of the faded ones, though the chief couplings are given whole. Pairs that the crystal's symmetry relates have different couplings in this order, which no Heisenberg model on a rigid lattice would give. The couplings are therefore averaged, and then add up to: V +21.0, Cr +388 meV. In the model, parallel spins lie 275 meV per spin above this order, with the structure held.", "Cooled in UppASD, the model ends in a spiral or canted state, 2.6 meV per spin below this order. That gain is 2.5% of the cooled state's energy. In that state the V–Cr pairs at 2.61 Å that are parallel in this order have a mean cosine of −0.20, and the V–Cr pairs at 2.61 Å that are opposed in this order have a mean cosine of −0.20. That is for the averaged couplings. With those that were calculated, a small turn lowers this order's energy.", "In a classical Monte Carlo (UppASD) the cooled state orders at 770 K, against 1500 K in mean field. Since that state isn't the collinear order that was calculated, neither of its temperatures is given as a value. Couplings from small turns may not hold so far from the calculated order, so they suggest only that turning some spins would lower it. Pairs with the small moments of V carry 41% of the couplings. Such moments change their size as they turn, which the model leaves out, so the temperatures are rough.", "The response is on a k-mesh of 1,000 points, with a smearing of 0.1 eV.", "A metal's distant couplings converge slowly. In our test on 142 metals of up to 16 atoms, by the force theorem, a k-mesh 1.5 times as fine, with the couplings faded out by 36 Å, changed the mean-field temperature by a median 1%. It changed those stiffnesses and magnon speeds that we would give as values by a median 3%, and one in ten by over 14%, and it reversed the order's stability against small turns in 9 of the metals.", "The remaining notes are on the crystal's structure and ground state.", "The energy above the hull isn't given, since it didn't pass our checks.", "In its magnetic order, a distortion strains the crystal by up to 0.2%, which is averaged out in the structure that is given."]}, "run_times": {"this_property": ["r²SCAN single point (6 atoms, 150 k-points, spin-polarised, light settings): 19 s on 4 vCPUs (AMD EPYC).", "r²SCAN single point with exchange couplings (6 atoms, 10×10×10 k-mesh, spin-polarised): 12 min on 16 vCPUs (Intel Xeon).", "UppASD, classical Heisenberg Monte Carlo temperature scan with the model's ground state (4 spins and 4,724 couplings per cell, supercells of some thousands of spins): 8.2 min on 4 vCPUs (AMD EPYC).", "Together these used 3.8 vCPU-hours."]}}